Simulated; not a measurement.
{"formula": "Sr2CaCu4O8", "space_group": "Cmmm", "property": "band gap", "method": {"name": "HSE06, without phonons or spin–orbit coupling", "program": "dft", "known_error": "In our tests HSE06 closed several narrow gaps, of up to 0.3 eV, and an optical one of 0.75 eV. A zero can also be false where the real crystal has a lower symmetry."}, "notes": ["The calculation keeps the crystal's symmetry, so it could miss a gap that needs orbitals or charges to order, or atoms to pair."], "caution": "The crystal's structure or ground state is in some doubt; see the notes after the results.", "structure": {"cell": {"a": 3.779, "b": 26.743, "c": 3.727}, "sites": [["Sr", "4i", 0, 0.1309, 0], ["Ca", "2a", 0, 0, 0], ["Cu", "4j", 0, 0.2879, 0.5], ["Cu", "4j", 0, 0.4364, 0.5], ["O", "4i", 0, 0.4421, 0], ["O", "4j", 0, 0.0585, 0.5], ["O", "4j", 0, 0.2176, 0.5], ["O", "4j", 0, 0.3553, 0.5]], "relaxed_in": "r²SCAN", "starting_structure": "a calculated one, made by putting other elements into a structure from the Materials Project or the Crystallography Open Database and relaxing it with the learned potential PET-OMat"}, "values": {"band_gap_eV": 0.0}, "ground_state": {"method": "r²SCAN", "program": "dft", "energy_above_hull_meV_per_atom": 23, "band_gap_eV": 0.0, "magnetic_order": "none", "kind_of_order_is_decided_in_this_method": false}, "notes_on_the_results": {"notes": ["The remaining notes are on the crystal's structure and ground state.", "The magnetic order is undecided, since the lowest states are too close to rank with confidence.", "By the formula's charges, there are holes on its Cu or its anions, which r²SCAN may spread too far. So the real crystal may have moments or a gap, as most other salts with such holes do in our calculations."]}, "run_times": {"this_property": ["HSE06 single point with band energies (15 atoms, 100 k-points, bands at 8 k-points): 40 s on 16 vCPUs (AMD EPYC).", "HSE06 single point (15 atoms, 100 k-points): 25 s on 16 vCPUs (AMD EPYC).", "Together these used 17 vCPU-minutes."]}}